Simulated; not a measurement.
{"material": "amorphous C₄₆N₃₀Si₂₄ at 2.791 g/cm³", "nominal_atomic_percent": {"C": 46.0, "N": 30.0, "Si": 24.0}, "how_its_cells_were_made": "Learned potentials (NEPs) cooled 6 melts of about 100 atoms (starting temperature 4300 to 5000 K) at 9.4 to 38 K/ps, at the stated density. Of several coolings of each, the amorphous one of lowest energy was annealed by the learned potential PET-MAD. The amorphous ones were 5 from NEP89. VASP, in r²SCAN+rVV10 without spin, then relaxed each glass's atoms at 0 K. Springs hindered gas molecules from forming while it was hot. The density is an input. So fast a quench leaves far more dangling bonds than a real film has, and the composition may really crystallise or unmix.", "remarks": ["Some of these results are doubtful; see the notes after them."], "cell": "Number 2 of 5. One cell's values scatter about the glass's.", "atoms_in_the_cell": {"C": 46, "N": 30, "Si": 24}, "structure": {"method": "A learned potential's quench, last relaxed in r²SCAN+rVV10 by our DFT code.", "cubic_cell_side_angstrom": 9.932, "positions_angstrom": {"C": [[6.93, 9.55, 8.95], [4.86, 4.4, 5.77], [8.05, 7.87, 1.22], [4.41, 2.55, 2.03], [2.51, 2.64, 4.05], [3.36, 8.46, 2.6], [5.53, 2.71, 4.17], [3.43, 1.53, 2.14], [3.38, 5.91, 4.53], [5.26, 6.97, 3.13], [6.67, 7.07, 3.01], [6.98, 5.42, 4.76], [5.38, 2.53, 1.0], [6.11, 6.93, 9.03], [5.53, 1.26, 0.32], [7.52, 6.33, 3.82], [8.51, 6.61, 0.53], [6.02, 2.14, 6.54], [2.14, 0.15, 3.81], [4.75, 6.14, 4.15], [1.2, 0.32, 5.0], [1.43, 9.65, 2.58], [3.11, 8.92, 3.92], [6.9, 6.04, 8.21], [3.43, 3.66, 3.97], [3.47, 0.4, 1.3], [2.48, 9.21, 1.59], [0.94, 1.7, 5.52], [8.3, 5.01, 0.78], [4.77, 7.6, 0.84], [4.61, 0.17, 0.53], [2.64, 1.48, 3.3], [4.77, 1.8, 7.25], [5.81, 8.47, 8.89], [5.63, 5.39, 4.95], [4.37, 7.63, 2.2], [6.02, 3.92, 0.8], [3.38, 4.53, 5.19], [5.46, 6.48, 0.24], [1.75, 2.74, 5.25], [6.73, 0.87, 9.52], [4.6, 3.32, 3.24], [5.49, 3.09, 5.49], [2.12, 3.9, 6.13], [4.92, 8.76, 0.09], [5.15, 5.06, 0.72]], "N": [[4.25, 0.53, 7.16], [8.39, 0.79, 4.72], [8.27, 1.2, 1.62], [1.83, 1.38, 8.15], [9.11, 7.87, 7.65], [0.13, 9.54, 2.6], [9.09, 0.61, 7.39], [1.58, 6.75, 6.61], [2.52, 8.57, 8.5], [9.76, 5.1, 8.06], [6.7, 9.24, 6.28], [4.19, 2.86, 7.89], [7.27, 8.07, 2.23], [1.57, 9.37, 6.17], [1.92, 3.88, 9.27], [4.06, 7.83, 6.51], [8.46, 3.2, 6.39], [9.66, 5.31, 5.18], [7.42, 3.98, 0.71], [0.53, 6.69, 2.8], [9.5, 8.03, 4.98], [3.57, 5.68, 8.25], [9.65, 4.62, 0.87], [1.6, 6.66, 0.18], [6.23, 1.52, 3.85], [9.54, 2.37, 9.38], [3.86, 4.9, 0.97], [6.43, 4.77, 7.94], [8.46, 3.32, 3.54], [0.28, 9.56, 9.85]], "Si": [[2.75, 5.35, 9.77], [6.71, 0.76, 5.34], [0.31, 6.22, 1.28], [1.71, 8.42, 0.06], [7.94, 2.23, 0.09], [4.74, 4.59, 7.59], [2.97, 7.13, 7.61], [7.88, 1.86, 3.19], [5.21, 8.93, 7.1], [8.98, 9.57, 1.18], [0.24, 3.96, 9.33], [9.21, 1.73, 6.1], [8.69, 6.42, 8.5], [9.38, 6.56, 4.03], [2.45, 2.98, 7.93], [7.26, 3.18, 7.67], [0.25, 0.95, 8.73], [0.75, 5.19, 6.5], [3.06, 7.59, 5.07], [9.58, 9.53, 4.3], [8.02, 9.23, 7.54], [2.58, 0.02, 7.46], [8.35, 4.19, 4.94], [0.43, 8.04, 6.45]]}}, "density": {"method": "It's an input.", "g_per_cm3": 2.79}, "pressure": {"method": "The static pressure at that density, in r²SCAN+rVV10 by our DFT code.", "known_error": "It was within 1.5 GPa of VASP's in 19 films. It depends on the quench, and isn't a prediction of a deposited film's stress.", "gpa": 1.5}, "thermal_conductivity": {"method": "Calculated by the harmonic theory of Allen and Feldman, in r²SCAN+rVV10 without spin, by our plane-wave PAW DFT code. That relaxed the cell's atoms again at its volume, to 0.003 eV/Å, and found its force constants by perturbation theory, at 500 eV and the k-point (¼, ¼, ¼). They were interpolated to 4×4×4 wavevectors. The long-ranged forces of the Born charges are left out in this cell, where the filled and empty levels at that k-point, which may be a defect's, lie within 0.5 eV, and the levels there are smeared by 0.05 eV. A mode's diffusivity sums its couplings to the others by the heat flux, and we gave that sum's delta function a Gaussian's standard deviation of 2.2 meV, which is four spacings of the lower half of the modes. The modes have Bose–Einstein statistics, and the structure is frozen at every temperature. Anharmonicity, the long free paths of sound waves, any electrons' heat and a film's interfaces are left out.", "known_error": "It failed its check, and can read far too low. For 17 films of silicon nitride, silicon and carbon at room temperature, it gave a median 0.7 of the measured value, and 0.4 to 1.0 for eight in ten. It told them apart no better than one constant does. Hydrogenated silicon came out at a third of the measured value, and a bulk diamond-like carbon at under a tenth. Three carbon films read 0.8 to 1.5 at room temperature, and 0.4 to 0.9 at 100 K.", "cautions": ["Some of these results are doubtful; see the notes after them."], "at_300_k_w_per_m_k": 1.34, "along_x_y_and_z_at_300_k_w_per_m_k": [1.36, 1.51, 1.13], "by_temperature_w_per_m_k": {"100 K": 0.451, "150 K": 0.757, "200 K": 1.0, "250 K": 1.19, "300 K": 1.34, "400 K": 1.53, "500 K": 1.64, "600 K": 1.72}, "notes_on_the_results": {"cautions": ["In this cell, halving or doubling the Gaussian changes the value at 100 K by 20%."]}}, "notes_on_the_results": {"remarks": ["1 of the 6 melts ended with crystallites or stacked layers, and is left out."]}, "run_times": ["r²SCAN+rVV10 relaxation, perturbation theory and Allen–Feldman sums in our DFT code (100 atoms): 419 s on 16 vCPUs (AMD EPYC)."]}